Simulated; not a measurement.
{"property": "binding energies and charge levels of a defect pair", "host": "crystalline InGaZnO₄, with Ga and Zn ordered in rows", "formula": "InGaZnO4", "space_group": "P2/m", "defect": "W on a site of In next to a vacancy of Ga", "symbol": "W_In–v_Ga", "method": "The defects' values and the gaps are calculated by DFT, and not measured. The main ones are the hybrid HSE06's, with PBE0's and r²SCAN's beside them where those were obtained. The program is the DFT code (and for some runs version 0.2.0), a plane-wave PAW code, at 420 eV, with one mean-value k-point in each supercell. In every functional the cell is held at r²SCAN's lattice, and the host's sites and the distances between them are r²SCAN's. At each charge r²SCAN relaxed many starts in the small cell (sites, bonds made or broken, spins and random moves), and the best of those in the main cell. HSE06 then relaxed the best few at the charges that might be stable, with further starts where a carrier might settle on one atom. PBE0, whose gap is wider, relaxed HSE06's lowest states again. Charged cells have Kumagai and Oba's correction (Phys. Rev. B 89, 195205), by our own code, with the static permittivity. Band edges are the perfect crystal's in the same functional, a hybrid's from a coarse mesh plus r²SCAN's change to a fine one, and they aren't shifted to the measured gap. As a check of the size, r²SCAN's lowest structures were relaxed again in the large cell. There is no spin–orbit coupling, dispersion term or vibrational energy. Each run's spin is collinear and fixed. Open shells with no net spin were tried only on dangling bonds in a covalent crystal, or where some moments had turned over by themselves. Holes on separate anions were mostly tried only with parallel spins, so their net spin is undecided.", "known_error": "Against 60 measured levels of pairs, most of them in Si and none a deep one in an oxide, this method's HSE06 missed by 0.09 eV on average and by at most 0.42, so close levels or spins may be in the wrong order, and 14 of the 60 came out metastable or at or beyond a band's edge. Against 18 measured binding energies HSE06 missed by 0.21 eV on average and by at most 0.74, nearly always binding too strongly. Other functionals' values weren't checked against measurements. Levels in wide-gap oxides and nitrides are probably less sure, since they move with the share of exact exchange. The large cell moved about 95% of r²SCAN's levels and bindings by 0.09 eV or less, though it tends to move a layered host's further. Searching 61 defects again, with three times the random moves, found a lower state in HSE06 for 5 of them, by 0.2 to 0.5 eV, and at 7 of 183 stable charges.", "definitions": "The two parts are nearest neighbours of their kinds of site, and an interstitial lies beside its partner or on an atom beside it. A binding energy is the separate parts' energy less the pair's, so it's positive where they attract. At a fixed charge the parts share it in the cheapest way that their counted states allow, which may leave a hole (h⁺) or an electron (e⁻) to the crystal. At a given Fermi level each has its own stable charge, and electrons come and go at that level. A neutral defect is the lowest of its neutral state and its charged ones with their carriers given to the crystal, at the band's edge or self-trapped. Each charge has the lowest sites, shape and spin that were found for it, so a level may join states on unlike sites. Levels are thermodynamic. Stable charges, structures and unlabelled values are HSE06's. A level at or just beyond an edge is of a localised state, and may lie inside the real gap, above all where HSE06's is too narrow. Another functional's values are for the same charges, from its own valence band, and may lie outside its own gap. They're left out where no such state was obtained in it, or its lowest isn't counted. A state isn't counted if a carrier has over 30% of its weight spread on the far half of the atoms, so shallow, hydrogen-like levels are missing, and such a donor or acceptor shows as charged across the gap. Nor is one in which the host breaks down at an extreme charge, by joining its anions with more holes than the parts bring or by further atoms leaving their sites, though most that have a milder charge's shape do count, as do most pairs with v_O at +2. Such states weren't searched in full. A state's energy is its cell's less the perfect cell's, with its electrons exchanged at the valence band's top and no reservoir for its atoms. Its nearest atoms are in Å from its middle. An atom's moment is the spin in its share of the cell, which can be a neighbour's dangling bond's. A small v is a vacancy.", "notes_with_values_in_HSE06_unless_they_name_another_method": ["Some of these results are doubtful; see the notes after them."], "band_gap_eV": {"HSE06": 2.98, "PBE0": 3.68, "r2SCAN": 1.78}, "binding_energies": {"at_fixed_charge": [{"reaction": "W_In(+3) + v_Ga(-1) → W_In–v_Ga(+2)", "binding_eV": {"HSE06": 1.6, "PBE0": 1.62, "r2SCAN": 1.67, "r2SCAN_in_the_large_cell": 1.67}}, {"reaction": "W_In(+3) + v_Ga(-2) → W_In–v_Ga(+1)", "binding_eV": {"HSE06": 2.41, "PBE0": 2.42, "r2SCAN": 2.43, "r2SCAN_in_the_large_cell": 2.42}}, {"reaction": "W_In(+3) + v_Ga(-3) → W_In–v_Ga(0)", "binding_eV": {"HSE06": 3.1, "PBE0": 3.11, "r2SCAN": 3.14, "r2SCAN_in_the_large_cell": 3.16}}, {"reaction": "W_In(+2) + v_Ga(-3) → W_In–v_Ga(-1)", "binding_eV": {"HSE06": 2.24, "PBE0": 2.24, "r2SCAN": 2.22, "r2SCAN_in_the_large_cell": 2.17}}], "by_fermi_level_in_HSE06": [{"fermi_level": "the valence band's top", "reaction": "W_In(+3) + v_Ga(0) + e⁻ → W_In–v_Ga(+2)", "binding_eV": {"HSE06": -0.25}}, {"fermi_level": "mid-gap", "reaction": "W_In(+3) + v_Ga(0) + 3 e⁻ → W_In–v_Ga(0)", "binding_eV": {"HSE06": 2.65}}, {"fermi_level": "the conduction band's bottom", "reaction": "W_In(+1) + v_Ga(-3) → W_In–v_Ga(-1) + e⁻", "binding_eV": {"HSE06": 1.85}}], "between_neutral_defects_in_HSE06": {"binding_eV": {"HSE06": 5.78}, "with_their_carriers_in_the_crystal": ["W_In(+1)"]}}, "stable_charges_in_HSE06": [2, 1, 0, -1], "charge_transition_levels": [{"transition": "(+2/+1)", "above_valence_band_eV": {"HSE06": 0.66, "PBE0": 1.05, "r2SCAN": -0.1, "r2SCAN_in_the_large_cell": -0.1}, "below_conduction_band_in_HSE06_eV": 2.32}, {"transition": "(+1/0)", "above_valence_band_eV": {"HSE06": 0.92, "PBE0": 1.31, "r2SCAN": 0.28, "r2SCAN_in_the_large_cell": 0.24}, "below_conduction_band_in_HSE06_eV": 2.07}, {"transition": "(0/-1)", "above_valence_band_eV": {"HSE06": 2.9, "PBE0": 3.28, "r2SCAN": 2.14, "r2SCAN_in_the_large_cell": 2.13}, "below_conduction_band_in_HSE06_eV": 0.08}], "parts_alone": {"W_In": {"stable_charges_in_HSE06": [3, 2, 1], "charge_transition_levels": [{"transition": "(+3/+2)", "above_valence_band_eV": {"HSE06": 2.03, "PBE0": 2.41, "r2SCAN": 1.22, "r2SCAN_in_the_large_cell": 1.14}, "below_conduction_band_in_HSE06_eV": 0.95}, {"transition": "(+2/+1)", "above_valence_band_eV": {"HSE06": 2.59, "PBE0": 2.97, "r2SCAN": 1.79, "r2SCAN_in_the_large_cell": 1.79}, "below_conduction_band_in_HSE06_eV": 0.39}]}, "v_Ga": {"stable_charges_in_HSE06": [0, -3], "charge_transition_levels": [{"transition": "(0/-3)", "above_valence_band_eV": {"HSE06": 1.64, "PBE0": 2.03, "r2SCAN": 0.66, "r2SCAN_in_the_large_cell": 0.66}, "below_conduction_band_in_HSE06_eV": 1.34}], "levels_of_metastable_charges_between": [{"transition": "(0/-1)", "above_valence_band_eV": {"HSE06": 1.85, "PBE0": 2.24, "r2SCAN": 0.33, "r2SCAN_in_the_large_cell": 0.33}, "below_conduction_band_in_HSE06_eV": 1.13}, {"transition": "(-1/-2)", "above_valence_band_eV": {"HSE06": 1.47, "PBE0": 1.85, "r2SCAN": 0.66, "r2SCAN_in_the_large_cell": 0.66}, "below_conduction_band_in_HSE06_eV": 1.51}, {"transition": "(-2/-3)", "above_valence_band_eV": {"HSE06": 1.61, "PBE0": 2.0, "r2SCAN": 0.99, "r2SCAN_in_the_large_cell": 0.98}, "below_conduction_band_in_HSE06_eV": 1.37}]}}, "states": [{"method": "HSE06", "charge": 4, "stable_for_fermi_levels_eV": null, "net_spin_μB": 0, "structure": "One W lies on a 6-fold site of In, with 6 O at 1.79 to 2.09 Å. A 5-fold site of Ga is empty, 3.48 Å from the W. Of the host's other atoms, these have drawn together: Zn–O from 2.34 to 1.96 Å.", "energy_eV": {"HSE06": -995.429}, "of_which_Kumagai_Oba_correction_eV": 1.214}, {"method": "HSE06", "charge": 3, "stable_for_fermi_levels_eV": null, "net_spin_μB": 3, "structure": "One W lies on a 6-fold site of In, with 6 O at 1.76 to 2.13 Å. A 5-fold site of Ga is empty, 3.49 Å from the W. Of the host's other atoms, these have drawn together: In–O from 3.38 to 2.40 Å. Its largest moments, in μB, are 0.89 on O, 0.84 on O and 0.83 on O.", "energy_eV": {"HSE06": -997.74}, "of_which_Kumagai_Oba_correction_eV": 0.791}, {"method": "HSE06", "charge": 2, "stable_for_fermi_levels_eV": [0.0, 0.66], "net_spin_μB": 2, "structure": "One W lies 0.54 Å from a 6-fold site of In, with 7 O at 1.79 to 2.44 Å. A 5-fold site of Ga is empty, 3.21 Å from the W. Its largest moments, in μB, are 0.89 on O and 0.83 on O.", "energy_eV": {"HSE06": -997.764}, "of_which_Kumagai_Oba_correction_eV": 0.23, "nearest_atoms": ["W 0.84 -0.52 -1.26", "O -0.60 0.46 -0.84", "O 2.36 0.52 -0.88", "O 0.72 -2.38 -0.77", "O 1.07 -0.66 0.77", "O 2.14 -1.29 -2.69", "O -2.62 -0.54 1.62", "O -0.90 2.63 1.46", "O -0.61 -1.29 -2.65", "O -0.84 0.50 3.58", "O 0.85 1.35 -2.84"], "next_state_found": {"method": "HSE06", "higher_by_eV": {"HSE06": 0.25}, "net_spin_μB": 2, "structure": "One W lies on a 6-fold site of In, with 6 O at 1.80 to 2.16 Å. A 5-fold site of Ga is empty, 3.46 Å from the W. Its largest moments, in μB, are 0.88 on O and 0.80 on O."}}, {"method": "HSE06", "charge": 1, "stable_for_fermi_levels_eV": [0.66, 0.92], "net_spin_μB": 1, "structure": "One W lies 0.54 Å from a 6-fold site of In, with 7 O at 1.79 to 2.41 Å. A 5-fold site of Ga is empty, 3.21 Å from the W. Its largest moments, in μB, are 0.88 on O.", "energy_eV": {"HSE06": -997.103}, "of_which_Kumagai_Oba_correction_eV": -0.007, "nearest_atoms": ["W 0.84 -0.52 -1.27", "O -0.61 0.44 -0.83", "O 2.36 0.52 -0.89", "O 0.72 -2.38 -0.77", "O 1.09 -0.67 0.77", "O 2.13 -1.29 -2.69", "O -2.63 -0.53 1.63", "O -0.61 -1.30 -2.65", "O -0.87 2.65 1.58", "O -0.86 0.46 3.67", "O 0.83 1.33 -2.82", "Zn -0.82 2.41 3.59"], "next_state_found": {"method": "HSE06", "higher_by_eV": {"HSE06": 0.05}, "net_spin_μB": 1, "structure": "One W lies 0.56 Å from a 6-fold site of In, with 7 O at 1.79 to 2.46 Å. A 5-fold site of Ga is empty, 3.20 Å from the W. Its largest moments, in μB, are 0.81 on O."}}, {"method": "HSE06", "charge": 0, "stable_for_fermi_levels_eV": [0.92, 2.9], "net_spin_μB": 0, "structure": "One W lies 0.56 Å from a 6-fold site of In, with 7 O at 1.78 to 2.45 Å. A 5-fold site of Ga is empty, 3.21 Å from the W.", "energy_eV": {"HSE06": -996.186}, "of_which_Kumagai_Oba_correction_eV": 0, "nearest_atoms": ["W 0.84 -0.52 -1.26", "O -0.59 0.45 -0.83", "O 2.36 0.53 -0.89", "O 0.72 -2.39 -0.77", "O 1.11 -0.68 0.77", "O 2.12 -1.28 -2.68", "O -2.60 -0.51 1.69", "O -0.62 -1.29 -2.64", "O -0.87 2.67 1.60", "O 0.83 1.35 -2.84", "O -0.87 0.47 3.85", "Ga -2.47 -0.42 3.57", "Zn -0.84 2.42 3.59"], "next_state_found": {"method": "HSE06", "higher_by_eV": {"HSE06": 0.05}, "net_spin_μB": 0, "structure": "One W lies on a 6-fold site of In, with 6 O at 1.78 to 2.15 Å. A 5-fold site of Ga is empty, 3.51 Å from the W. Of the host's other atoms, these have drawn together: O–In from 3.38 to 2.37 Å."}}, {"method": "HSE06", "charge": -1, "stable_for_fermi_levels_eV": [2.9, 2.98], "net_spin_μB": 1, "structure": "One W lies on a 6-fold site of In, with 6 O at 1.80 to 2.10 Å. A 5-fold site of Ga is empty, 3.54 Å from the W. Of the host's other atoms, these have drawn together: O–In from 3.38 to 2.38 Å. Its largest moments, in μB, are 0.76 on W.", "energy_eV": {"HSE06": -993.288}, "of_which_Kumagai_Oba_correction_eV": 0.243, "nearest_atoms": ["W 0.00 0.94 -1.50", "O 0.03 -0.66 -0.68", "O 1.51 1.85 -0.59", "O -1.48 1.84 -0.50", "O 0.00 2.64 -2.67", "O -1.57 0.14 -2.57", "O -1.78 -1.96 1.97", "O 1.57 0.15 -2.67", "O 1.83 -2.04 1.85", "O -0.02 1.20 1.90", "O -0.07 -0.98 4.22", "Zn 1.64 -1.87 3.85", "Ga -1.65 -1.88 3.84"], "next_state_found": {"method": "HSE06", "higher_by_eV": {"HSE06": 0.05}, "net_spin_μB": 1, "structure": "One W lies on a 6-fold site of In, with 6 O at 1.79 to 2.11 Å. A 5-fold site of Ga is empty, 3.51 Å from the W. Of the host's other atoms, these have drawn together: O–In from 3.38 to 2.38 Å. Its largest moments, in μB, are 0.75 on W."}}], "search": {"charges_tried": [-2, -1, 0, 1, 2, 3, 4], "r2SCAN_relaxations_in_the_small_cell": 437, "r2SCAN_relaxations_in_the_main_cell": 68, "HSE06_relaxations": 30}, "host_crystal": {"lattice": "relaxed in r²SCAN", "primitive_cell_Å": ["6.6339 0.0247 0.0277", "-1.6478 2.8541 0.0000", "1.6985 0.9806 8.6079"], "atoms_Å": ["Ga 1.6543 2.8578 0.0470", "In 1.6927 2.8800 5.5759", "Ga 0.0327 1.9216 2.4968", "O 1.6350 2.8467 2.2002", "O 0.0520 1.9327 0.3436", "O 6.6606 1.9428 4.4664", "O 5.0066 0.9878 6.7130", "Zn 1.6929 0.9774 8.5639", "In 5.0097 2.8923 5.5897", "Zn 3.3403 1.9285 2.5878", "O 5.0529 2.9173 2.3209", "O 3.2680 1.8868 0.2505", "O 3.3670 1.9440 4.5695", "O 1.6662 0.9620 6.5822"], "static_permittivity_in_r2SCAN_xx_yy_zz": [9.2, 9.1, 17.2], "supercells": {"small": {"atoms": 84, "nearest_image_Å": 9.9}, "main": {"atoms": 168, "nearest_image_Å": 13.2, "matrix": [[-2, -3, 1], [0, 3, -1], [-1, -3, -1]], "k_point": [0.147, 0.187, -0.292]}, "large": {"atoms": 336, "nearest_image_Å": 17.3}}}, "notes_on_the_results": {"notes_with_values_in_HSE06_unless_they_name_another_method": ["W_In–v_Ga(0) is metastable: in r²SCAN the same atoms are 0.18 eV lower as another defect, which isn't counted and wasn't itself searched. There: One W lies on a 5-fold site of Ga, with 5 O at 1.78 to 2.19 Å. A 6-fold site of In is empty, 3.50 Å from the W.", "In r²SCAN, at some Fermi levels, the atoms of W_In–v_Ga are lower as another defect of charge 0, which isn't counted. There: One W lies on a 5-fold site of Ga, with 5 O at 1.78 to 2.19 Å. A 6-fold site of In is empty, 3.50 Å from the W.", "W_In–v_Ga(+4) has a state in which atoms of the host have joined or left their sites to take the further holes, which isn't counted. It would lie under the less positive charges for a Fermi level below 0.58 eV.", "W_In(+3) fits a point charge poorly, so its correction may be off by 0.2 eV, by a rough estimate.", "v_Ga(0) has more of the host's atoms off their sites than at -3, so its further carriers may be held by the rearranged host as much as by the defect.", "v_Ga(-1) is metastable: in r²SCAN the same atoms are 0.18 eV lower as another defect, which isn't counted and wasn't itself searched. There: One Zn lies on a 5-fold site of Ga, with 5 O at 1.96 to 2.06 Å. One Ga lies on a 5-fold site of Zn, with 5 O at 1.84 to 2.02 Å. A 5-fold site of Ga is empty, 3.05 Å from the Zn and 3.09 Å from the Ga. Those two atoms are 3.29 Å apart. Its largest moments, in μB, are 0.69 on O and 0.33 on O.", "v_Ga(-2) is metastable: in r²SCAN the same atoms are 0.20 eV lower as another defect, which isn't counted and wasn't itself searched. There: One Zn lies on a 5-fold site of Ga, with 5 O at 1.93 to 2.04 Å. A 5-fold site of Zn is empty, 3.12 Å from the Zn. Its largest moments, in μB, are 0.43 on O, 0.11 on O and 0.10 on Zn.", "In r²SCAN, at some Fermi levels, the atoms of v_Ga are lower as another defect of charge +1, which isn't counted. There: One O lies 0.59 Å from a 5-fold site of Ga, with 1 O at 1.28 Å. A 4-fold site of O is empty, 1.86 Å from the O. Its largest moments, in μB, are 0.96 on O, 0.43 on O, 0.23 on O and 0.23 on O.", "v_Ga(+1) has a state in which atoms of the host have joined or left their sites to take the further holes, which isn't counted. It would lie under the less positive charges for a Fermi level below 1.30 eV."]}, "run_times": ["search of many r²SCAN relaxations, four at a time, in the small cell, 12 runs (83 to 84 atoms): 1,062 to 4,199 s each on 16 vCPUs (AMD EPYC).", "r²SCAN relaxation, in the main cell, 69 runs: 86 to 520 s each on 8 vCPUs (AMD EPYC, Intel Xeon).", "HSE06 band edges, in the primitive cell (14 atoms): 20 s on 32 vCPUs (AMD EPYC).", "r²SCAN band edges, in the primitive cell, 2 runs (14 atoms): 8 to 75 s each on 32 vCPUs (AMD EPYC).", "HSE06 relaxation, in the main cell, 31 runs: 7 to 34 s each on one H100.", "r²SCAN relaxation, in the large cell: 64 s on 32 vCPUs (AMD EPYC).", "r²SCAN relaxation, in the large cell, 5 runs: 8 to 17 s each on one H100.", "PBE0 relaxation, in the main cell, 6 runs: 7 to 19 s each on one H100.", "PBE0 band edges, in the primitive cell (14 atoms): 19 s on 32 vCPUs (AMD EPYC)."]}